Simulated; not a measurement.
{"material": "amorphous SiO₂/largely crystalline HfO₂ with an oxide layer of Y, at 3.6×10¹⁴ cations/cm²", "family": "thinner and thicker dipole layers between amorphous silica and largely crystalline hafnia", "design": {"dopant": "Y", "codopant": null, "share": 50, "cations": 4}, "added_cations_1e14_per_cm2": {"Y": 3.63}, "method": "Learned potentials made this structure. NEP89 quenched the two films, and PET-MAD relaxed them, and then, with every mass set to 25 u, melted the middle of the stack at 5000 K, held it at 3200 K for 4.5 ps, cooled it to 1400 K in 9 ps and then to 100 K, and relaxed it. r²SCAN at 500 eV (PAW, Γ point, dipole correction) then relaxed it for up to 12 steps, towards 0.12 eV/Å. Atoms tagged 0 stayed where the potentials put them, and those tagged 2 moved as one body. The undoped stacks' and crystalline oxides' values were calculated beforehand in the DFT code, with the same PAW files. A threshold shift is the vacuum step of a blank, which is the same stack with a layer of HfO₂, less this stack's. The blank's layer has as many cations as this one. What HSE06 adds to the blank is taken from a blank with eight. No cell was tested for whether bonds still join the silica to the hafnia.", "check_against_measurements": "At this dose the method failed its check. With La, Al and Y, mean shifts from the blank were 0.165 V off, where predicting no shift gives 0.166, though the three came out in the measured order. From the stack with no layer, which wasn't the check's zero, they were 0.05 V off. The measured values were interpolated or scaled from other doses, and the other elements and quantities are unchecked at this one. Measured with Y alone, in other stacks: −0.14 V for 0.1 nm of its oxide, and −0.22 V for 0.7 nm (Zheng et al., IEEE Transactions on Electron Devices, 2022).", "limits": "There is no silicon channel, gate metal or fixed charge, and the layer was put at the interface by hand. The potentials have no explicit long-range electrostatics. PET-MAD's energies favour large dipoles more than r²SCAN's do, so it probably exaggerates differences between layers. The slab's free faces can set its gap. The melt's height is fixed by an assumed volume for each oxide, which the added thickness mostly repeats.", "note": "This is one small glass. Its step scatters from glass to glass by 0.6 to 1.2 V, depending on the layer, so only the mean of many is a prediction. A state's shares are as the DFT code divides it among the atoms, and another division would give other shares.", "zero_of_the_shifts": "The blank only adds HfO₂ to HfO₂, which should shift nothing, yet its vacuum step lies 0.21 ± 0.05 V from that of the stack with no layer, for an unknown cause. So the zero of these shifts is unsure by about that much, and those from the blank were mostly more negative than the measured ones. This layer's mean shift is negative from the blank and positive from the stack with no layer, so the calculation doesn't show which way it moves a threshold.", "threshold_shift_of_all_cells_V": {"mean": -0.165, "standard_error": 0.071, "cells": 128, "mean_from_the_stack_with_no_layer": 0.048}, "r2SCAN": {"vacuum_step_hafnia_less_silica_eV": -1.52, "slab_gap_eV": 3.686, "highest_filled_state_shares": {"O": 0.94, "Si": 0.0, "Hf": 0.03, "Y": 0.02}, "lowest_empty_state_shares": {"O": 0.41, "Si": 0.0, "Hf": 0.59, "Y": 0.0}, "threshold_shift_V": -0.332, "largest_force_left_eV_per_angstrom": 0.097, "dopants": {"Y": {"effective_coordination_number": 5.19, "oxygen_bond_angstrom": 2.267, "share_of_its_oxygens_on_Si": 0.44, "share_of_its_oxygens_on_Hf": 0.67}}, "Si_O_Si_bridges": 42, "oxygens_on_one_Si": 11, "O_O_bonds": 0}, "structure_from_the_learned_potentials": {"cell_angstrom": [10.5, 10.5, 28.0], "elements": "O O O O Si O Si O O O O O Si O O Si Si Si O Si Si O O O Si O Si O O Si O O O Si O O O O O Si Si O O Si O O O O O Si Si O O O O O O Si Si O Si O O O Si Si O O Si O O Si O O Hf Hf O O O O O O O O O Hf Hf O Hf O Hf Hf Hf Hf O O Hf O Hf O O O O O O O O Hf Hf O Hf Hf Hf O O O Hf O O O O O O Hf O Hf O O O O O O Hf Hf O O O Hf O O O O Hf Hf O Y O O Y Y O O Y O", "tags": "1011000011011110101110010000111011011111000100010111010000001110010100101121121211222112121112222122121112122222112222212112111112122121111222121111111111", "positions_angstrom": [[3.422, 8.039, 10.633], [8.443, 6.073, 7.924], [7.414, 4.634, 13.141], [5.449, 10.283, 12.195], [9.724, 2.888, 8.406], [2.887, 0.908, 8.11], [4.263, 3.494, 7.078], [10.034, 6.24, 5.914], [0.903, 9.505, 10.103], [10.192, 0.811, 11.517], [4.219, 4.968, 6.411], [10.062, 6.684, 10.207], [3.47, 1.744, 9.391], [6.187, 6.006, 14.958], [1.684, 5.474, 11.281], [7.697, 0.242, 5.935], [3.685, 3.625, 14.365], [8.454, 5.959, 6.291], [7.4, 1.176, 11.263], [3.127, 5.29, 12.056], [6.677, 4.508, 14.585], [3.634, 6.554, 8.273], [2.22, 6.694, 6.108], [3.354, 2.119, 14.954], [1.938, 1.7, 7.024], [7.77, 4.581, 5.701], [6.352, 8.117, 6.195], [4.83, 7.526, 6.05], [8.026, 5.182, 10.543], [6.031, 0.391, 10.83], [9.031, 3.068, 11.874], [3.028, 2.708, 6.322], [8.908, 8.842, 9.127], [9.097, 5.644, 9.373], [8.655, 2.882, 7.218], [9.121, 1.893, 9.489], [4.88, 0.134, 16.963], [3.481, 6.408, 13.112], [2.204, 1.479, 10.442], [8.918, 1.69, 11.068], [7.491, 9.409, 8.578], [9.236, 10.458, 5.492], [0.541, 7.594, 8.009], [1.202, 0.306, 11.103], [6.641, 9.567, 5.463], [3.904, 3.24, 8.67], [10.012, 4.357, 9.04], [6.532, 9.743, 9.818], [6.643, 8.289, 7.778], [3.689, 6.735, 9.863], [8.515, 4.582, 11.997], [1.869, 10.45, 12.54], [7.672, 0.173, 7.569], [0.787, 7.647, 12.478], [0.144, 10.117, 7.776], [0.609, 8.67, 5.608], [5.844, 3.1, 6.907], [0.024, 8.908, 8.857], [0.727, 7.261, 6.409], [7.322, 1.73, 5.383], [0.368, 6.402, 11.628], [3.057, 3.836, 12.844], [4.1, 5.413, 10.687], [1.306, 0.767, 5.851], [0.179, 10.134, 6.146], [6.473, 7.456, 15.534], [0.671, 2.4, 7.824], [9.892, 5.347, 12.456], [3.73, 6.478, 6.675], [7.495, 7.1, 5.649], [4.865, 1.256, 10.072], [7.357, 3.101, 6.289], [9.541, 5.68, 15.09], [7.381, 2.043, 18.12], [7.371, 7.194, 22.189], [0.755, 3.777, 18.546], [10.222, 9.016, 18.989], [8.519, 1.944, 22.617], [10.167, 0.005, 16.811], [8.845, 3.696, 20.804], [7.564, 10.3, 16.815], [2.748, 7.029, 16.985], [3.269, 5.44, 22.614], [0.872, 3.691, 20.611], [0.832, 8.944, 22.569], [0.904, 0.144, 18.402], [5.948, 10.271, 14.106], [8.52, 8.942, 22.617], [6.322, 3.666, 18.459], [6.12, 3.696, 20.604], [3.364, 8.995, 16.545], [3.897, 1.898, 17.051], [1.2, 7.259, 18.467], [7.372, 3.694, 22.19], [3.275, 8.948, 22.613], [6.079, 8.946, 22.558], [4.711, 8.946, 21.084], [2.064, 5.423, 18.759], [9.963, 8.945, 21.095], [3.274, 1.945, 22.613], [7.577, 3.942, 15.824], [3.591, 3.694, 20.796], [7.354, 5.384, 18.285], [5.252, 7.752, 16.604], [2.202, 9.036, 18.376], [3.595, 7.195, 20.804], [7.025, 1.285, 14.603], [4.71, 1.946, 21.083], [7.374, 0.193, 22.19], [0.83, 1.946, 22.572], [9.962, 1.945, 21.096], [2.124, 3.693, 22.194], [6.308, 0.102, 18.407], [2.508, 3.239, 17.714], [8.844, 7.197, 20.799], [6.074, 5.445, 22.561], [2.124, 7.194, 22.194], [6.121, 7.193, 20.602], [0.873, 7.197, 20.61], [4.853, 5.585, 18.85], [3.594, 0.197, 20.797], [7.678, 7.339, 16.668], [10.21, 7.266, 17.133], [2.129, 0.194, 22.195], [2.299, 0.623, 16.944], [6.22, 7.283, 18.501], [7.544, 8.827, 18.834], [0.007, 1.922, 18.961], [4.897, 1.901, 18.925], [0.827, 5.449, 22.562], [5.281, 3.745, 14.267], [8.517, 5.447, 22.613], [4.708, 5.444, 21.086], [3.444, 5.154, 17.34], [6.078, 1.947, 22.557], [5.017, 8.903, 18.977], [10.058, 5.428, 18.946], [9.018, 5.539, 16.941], [6.87, 8.555, 14.457], [8.847, 0.194, 20.804], [0.873, 0.193, 20.614], [6.122, 0.194, 20.604], [8.942, 8.936, 17.363], [9.958, 5.448, 21.089], [1.879, 9.023, 15.207], [8.52, 1.768, 16.046], [10.242, 3.882, 16.823], [2.812, 4.626, 15.342], [1.485, 0.646, 14.739], [2.737, 8.429, 13.066], [4.19, 9.577, 14.666], [10.438, 2.157, 14.725], [0.446, 4.275, 14.643], [4.96, 3.703, 16.972]]}, "structure_after_r2SCAN": {"cell_angstrom": [10.5, 10.5, 28.0], "elements": "O O O O Si O Si O O O O O Si O O Si Si Si O Si Si O O O Si O Si O O Si O O O Si O O O O O Si Si O O Si O O O O O Si Si O O O O O O Si Si O Si O O O Si Si O O Si O O Si O O Hf Hf O O O O O O O O O Hf Hf O Hf O Hf Hf Hf Hf O O Hf O Hf O O O O O O O O Hf Hf O Hf Hf Hf O O O Hf O O O O O O Hf O Hf O O O O O O Hf Hf O O O Hf O O O O Hf Hf O Y O O Y Y O O Y O", "tags": "1011000011011110101110010000111011011111000100010111010000001110010100101121121211222112121112222122121112122222112222212112111112122121111222121111111111", "positions_angstrom": [[3.49, 8.055, 10.611], [8.443, 6.073, 7.924], [7.358, 4.423, 12.983], [5.477, 10.367, 12.278], [9.724, 2.888, 8.406], [2.887, 0.908, 8.11], [4.263, 3.494, 7.078], [10.034, 6.24, 5.914], [0.939, 9.48, 10.073], [10.167, 0.738, 11.49], [4.219, 4.968, 6.411], [9.962, 6.73, 10.145], [3.468, 1.747, 9.389], [6.06, 5.985, 14.518], [1.609, 5.543, 11.088], [7.697, 0.242, 5.935], [3.498, 3.522, 14.071], [8.454, 5.959, 6.291], [7.39, 1.243, 11.227], [3.004, 5.25, 11.904], [6.489, 4.431, 14.346], [3.634, 6.554, 8.273], [2.22, 6.694, 6.108], [3.205, 2.013, 14.642], [1.938, 1.7, 7.024], [7.77, 4.581, 5.701], [6.352, 8.117, 6.195], [4.83, 7.526, 6.05], [7.961, 5.122, 10.453], [6.028, 0.406, 10.875], [9.152, 3.062, 11.784], [3.028, 2.708, 6.322], [8.91, 8.862, 9.125], [9.067, 5.627, 9.345], [8.655, 2.882, 7.218], [9.149, 1.853, 9.458], [4.901, 0.193, 16.399], [3.338, 6.3, 13.026], [2.162, 1.506, 10.401], [8.926, 1.662, 11.033], [7.491, 9.409, 8.578], [9.236, 10.458, 5.492], [0.541, 7.594, 8.009], [1.191, 0.305, 11.037], [6.641, 9.567, 5.463], [3.904, 3.24, 8.67], [10.012, 4.357, 9.04], [6.546, 9.768, 9.838], [6.643, 8.289, 7.778], [3.707, 6.743, 9.842], [8.487, 4.522, 11.88], [1.875, 10.42, 12.444], [7.672, 0.173, 7.569], [0.717, 7.664, 12.4], [0.144, 10.117, 7.776], [0.609, 8.67, 5.608], [5.844, 3.1, 6.907], [0.024, 8.908, 8.857], [0.727, 7.261, 6.409], [7.322, 1.73, 5.383], [0.299, 6.445, 11.528], [2.858, 3.748, 12.568], [4.068, 5.391, 10.624], [1.306, 0.767, 5.851], [0.179, 10.134, 6.146], [6.326, 7.395, 15.182], [0.671, 2.4, 7.824], [9.837, 5.35, 12.312], [3.73, 6.478, 6.675], [7.495, 7.1, 5.649], [4.835, 1.238, 10.098], [7.357, 3.101, 6.289], [9.352, 5.562, 14.79], [7.229, 1.99, 17.828], [7.176, 7.155, 21.794], [0.571, 3.696, 18.169], [9.999, 8.989, 18.593], [8.324, 1.905, 22.222], [10.068, -0.063, 16.398], [8.65, 3.656, 20.409], [7.428, 10.273, 16.373], [2.577, 6.954, 16.661], [3.074, 5.401, 22.22], [0.676, 3.652, 20.216], [0.637, 8.904, 22.175], [0.744, 0.063, 18.056], [5.855, 10.352, 14.25], [8.326, 8.903, 22.222], [6.178, 3.657, 18.05], [5.925, 3.657, 20.209], [3.23, 8.898, 16.269], [3.74, 1.853, 16.71], [1.008, 7.178, 18.097], [7.177, 3.655, 21.796], [3.08, 8.908, 22.218], [5.884, 8.906, 22.163], [4.516, 8.907, 20.689], [1.875, 5.346, 18.41], [9.768, 8.905, 20.7], [3.079, 1.905, 22.218], [7.289, 3.983, 15.712], [3.396, 3.655, 20.401], [7.202, 5.378, 18.049], [5.104, 7.63, 16.27], [2.0, 8.937, 18.1], [3.4, 7.156, 20.409], [6.933, 1.473, 14.37], [4.516, 1.907, 20.688], [7.179, 0.154, 21.795], [0.635, 1.906, 22.177], [9.767, 1.906, 20.701], [1.929, 3.654, 21.799], [6.183, 0.088, 18.018], [2.316, 3.15, 17.37], [8.649, 7.158, 20.404], [5.879, 5.406, 22.166], [1.929, 7.155, 21.8], [5.926, 7.154, 20.207], [0.678, 7.158, 20.215], [4.68, 5.529, 18.477], [3.399, 0.158, 20.402], [7.51, 7.244, 16.34], [10.04, 7.226, 16.741], [1.934, 0.155, 21.8], [2.234, 0.496, 16.694], [6.067, 7.241, 18.13], [7.371, 8.819, 18.412], [-0.188, 1.848, 18.57], [4.729, 1.813, 18.534], [0.632, 5.409, 22.167], [5.085, 3.714, 13.968], [8.322, 5.408, 22.218], [4.513, 5.405, 20.691], [3.254, 5.094, 17.008], [5.883, 1.908, 22.162], [4.821, 8.911, 18.533], [9.901, 5.398, 18.558], [8.834, 5.486, 16.631], [6.783, 8.584, 14.237], [8.652, 0.155, 20.409], [0.678, 0.154, 20.22], [5.927, 0.154, 20.209], [8.792, 8.886, 16.936], [9.763, 5.408, 20.694], [1.726, 8.934, 15.0], [8.455, 1.797, 15.784], [9.986, 3.762, 16.502], [2.597, 4.496, 15.05], [1.261, 0.522, 14.529], [2.746, 8.386, 12.888], [4.084, 9.339, 14.428], [10.298, 2.104, 14.447], [0.292, 4.185, 14.306], [4.763, 3.661, 16.619]]}, "run_times": ["melt and quench of 2 cells with the learned potential PET-MAD, 64 runs (154 atoms): 2,004 to 4,438 s each on 4 vCPUs (AMD EPYC, Intel Xeon).", "r²SCAN relaxation, 128 runs (154 atoms): 98 to 738 s each on 16 vCPUs (AMD EPYC, Intel Xeon).", "HSE06 single point, 4 runs (154 atoms): 364 to 607 s each on 16 vCPUs (AMD EPYC)."]}